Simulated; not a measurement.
{"formula": "CaPtAl2", "space_group": "Cmcm", "property": "optical response and colour of a metal", "method": {"name": "r²SCAN", "program": "dft", "known_error": "In our tests on 21 metals, its reflectance near 633 nm missed the measured one by 4 percentage points in the median, but by 19 to 28 in copper, TiN and AuAl₂, and in an earlier test by 38 in VN."}, "notes": ["The spectrum is that of independent particles, without local fields or spin–orbit coupling. The free electrons' damping isn't calculated, but taken as 0.1 eV. The transitions between bands are smeared by 0.1 eV, and their lifetimes, which would smooth peaks and dips, are left out.", "A reflectance is a flat surface's at normal incidence, and the colour is that of its mirror reflection in daylight. They and ε are means over polarisations. The film is free-standing and has that mean ε, and the sunlight is AM1.5G. The sphere is far smaller than the wavelength, and a value for a range is a mean over photon energy.", "The lowest plasmon is taken as the first energy at which ε₁ rises through zero with an ε₂ under 2, or under 5 if that zero is sharp. The strongest peak of energy loss can lie far higher. Over 8 eV ε₁ often grazes zero, so the plasmon can be many eV wide, and another zero could have counted. Its energy hasn't been tested against measurement."], "values": {"unscreened_plasma_energy_of_free_electrons_eV": 4.74, "least_unscreened_plasma_energy_over_polarisations_eV": 3.71, "polarisation_of_plasmon_and_onset": "along a", "lowest_plasmon_eV": 14.61, "interband_onset_eV": null, "reflectance_percent": {"450 nm": 46, "550 nm": 45, "633 nm": 55, "650 nm": 56}, "permittivity_at_633_nm": {"ε1": -4.1, "ε2": 10}, "interband_ε2": {"0.5 eV": 58, "0.75 eV": 42, "1 eV": 22, "1.25 eV": 18, "1.5 eV": 18, "2 eV": 9.8, "3 eV": 10, "5 eV": 4.9}, "plasmonic_quality_−ε1/ε2_at_633_nm": 0.4, "colour_CIELAB": {"L*": 75, "a*": 5, "b*": 2, "C*": 5}, "sunlight_absorbed_by_an_opaque_piece_percent": 41, "daylight_through_a_10_nm_film_percent": 38, "width_of_hyperbolic_range_eV": 0.0, "absorption_of_a_small_sphere_in_water_um2_per_um3": {"400 to 700 nm": 22, "700 to 1350 nm": 6.8}, "mean_interband_ε2_from_800_to_2500_nm": 30}, "structure": {"cell": {"a": 4.191, "b": 10.539, "c": 7.236}, "sites": [["Ca", "4c", 0, 0.0573, 0.25], ["Pt", "4c", 0, 0.782, 0.25], ["Al", "8f", 0, 0.3351, 0.0571]], "relaxed_in": "r²SCAN", "starting_structure": "a calculated one from the Open Quantum Materials Database"}, "ground_state": {"method": "r²SCAN", "program": "dft", "energy_above_hull_meV_per_atom": 0, "magnetic_order": "none"}, "notes_on_the_results": {"notes": ["The free electrons' plasma energy is 4.74 eV (5.2 along a, 3.7 along b and 5.1 along c). The plasmon is given for light polarised along a, where the crystal conducts best. That polarisation's ε₁ first rises through zero at 3.65 eV, but with an ε₂ of 7.0 that is too damped to count as a plasmon. The lowest zero that is sharp, or has little loss, is the plasmon at 14.61 eV.", "For light polarised along a, the ε₂ of the transitions between bands is already over 1 at 0.3 eV, the lowest energy that is looked at, so no onset is given. A clear window, in which it stays under 1 just above the plasmon, is looked for only where the plasmon lies under 5 eV.", "At 633 nm, by axis, ε is −11 + 9.4i along a, 2.6 + 11i along b and −4.5 + 11i along c. Depending on the polarisation, it reflects 70% along a, 40% along b and 54% along c, a contrast of 30 points.", "The absorption of a small sphere of it in water has no strong, clear peak between 0.5 and 5 eV, but rises to 85 μm² per μm³ by 5 eV. The sphere's plasmon needs ε₁ near −3.5 and a small ε₂.", "From 4.77 eV to 7.14 eV, ε₁ is negative for one polarisation and positive for another, and that is the widest of several such stretches. But to count as hyperbolic it has to be larger in size than ε₂ in both, and no such range is 0.05 eV wide. Within that stretch it comes nearest at 5.72 eV, where ε is −0.45 + 6.1i along a, 1.0 + 3.6i along b and −1.1 + 3.7i along c."]}, "run_times": {"this_property": ["r²SCAN single point with independent-particle optics (8 atoms, 384 k-points, 67 empty bands): 9.1 min on 4 vCPUs (AMD EPYC)."]}}